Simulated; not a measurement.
{"formula": "SrTi2O5", "space_group": "Cmcm", "property": "effective masses", "method": {"name": "r²SCAN without spin–orbit coupling or phonons, as the bare bands' conductivity masses, averaged over each edge's carriers at 300 K", "program": "The DFT code and BoltzTraP2 26.3.1", "known_error": "In our tests against HSE06 with spin–orbit coupling, r²SCAN's mean masses were 8% off for the electrons of 12 semiconductors and 13% off for the holes of nine, which were mostly too light."}, "notes": ["A carrier's mass is the harmonic mean over directions.", "The distance to the next band is the least at one k-point, among the states within 0.1 eV of the edge.", "Values are capped at 50 mₑ. A heavier mass is only rough, and the interpolation's noise can make it far too light.", "Coordinates of k are in the reciprocal axes of the conventional cell.", "The remaining notes are on the crystal's structure and ground state.", "The gap in r²SCAN is typically 20 to 30% too narrow, by our tests."], "caution": "The crystal's structure or ground state is in some doubt; see the notes after the results.", "structure": {"cell": {"a": 3.873, "b": 10.052, "c": 10.027}, "sites": [["Sr", "4c", 0, 0.0734, 0.25], ["Ti", "8f", 0, 0.3614, 0.059], ["O", "4c", 0, 0.3181, 0.25], ["O", "8f", 0, 0.1734, 0.5327], ["O", "8f", 0, 0.4581, 0.6104]], "relaxed_in": "r²SCAN", "starting_structure": "a calculated one from the Alexandria database"}, "values": {"electron_mass_mₑ": 2.1, "electron_masses_by_direction_mₑ": {"along a": 1.1, "along c": 2.4, "along b": 26}, "electron_density_of_states_mass_mₑ": 3.2, "effective_density_of_conduction_states_at_300_K_per_cm3": 1.4e+20, "conduction_bottom_at": "Γ", "distance_to_the_next_conduction_band_eV": 0.0, "hole_mass_mₑ": 1.2, "hole_masses_by_direction_mₑ": {"along c": 0.46, "along a": 2.6, "along b": "over 50"}, "hole_density_of_states_mass_mₑ": 3.7, "effective_density_of_valence_states_at_300_K_per_cm3": 1.8e+20, "valence_top_at": "zone-boundary point k = (0, 1, 0)", "distance_to_the_next_valence_band_eV": 0.41}, "ground_state": {"method": "r²SCAN", "program": "dft", "energy_above_hull_meV_per_atom": 65, "magnetic_order": "none"}, "notes_on_the_results": {"notes": ["Holes, whose edge lies at the zone-boundary point k = (0, 1, 0): 0.46 mₑ along c, 2.56 along a and 130 along b, with a harmonic mean of 1.18. Their density-of-states mass, with all bands and valleys, is 3.72 mₑ. At the edge's own wavevector, the next band lies 0.50 eV lower. Among the states within 0.1 eV of the edge, that vertical distance falls to about 0.41 eV.", "The remaining notes are on the crystal's structure and ground state.", "Another structure of this formula, one built by analogy with a form of BaTi₂O₅, in space group C2, lies 53 meV per atom below the crystal."]}, "run_times": {"this_property": ["r²SCAN single point with band energies, 2 runs (16 atoms, 48 k-points): 7 s (bands at 1 k-point) and 18 s (bands at 66 k-points) on 4 vCPUs (AMD EPYC).", "r²SCAN single point with band energies, 5 runs (16 atoms, 48 k-points): from 7 s (bands at 90 k-points) to 14 s (bands at 320 k-points) on 16 vCPUs (AMD EPYC), summing to 59 s.", "BoltzTraP2, band interpolation and Boltzmann transport (16 atoms, 6 bands, 656 irreducible k-points): 34 s on 4 vCPUs (AMD EPYC).", "Together these used 20 vCPU-minutes."]}}